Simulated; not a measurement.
{"formula": "NaRhGeO4", "space_group": "Imma", "property": "band gap under pressure", "method": {"name": "r²SCAN, from cells of slightly less and more volume with the shape and atoms relaxed, at 0 K", "program": "dft", "known_error": "In our tests of r²SCAN on nine mostly stiff crystals without moments, the gap's dE/d ln V was on average 1.0 eV from the measured one and its dE/dP 7 meV per GPa, though a soft crystal's error per GPa can be many times that."}, "notes": ["The remaining notes are on the crystal's structure and ground state.", "In our tests on compounds of Rh, Ir, Pd, Pt or Au with oxygen or a halogen, the gap in r²SCAN was typically 30 to 50% narrower than HSE06's, which may itself be too wide."], "values": {"gap_slope_with_pressure_meV_per_GPa": 17.6, "gap_slope_with_log_volume_eV": -2.74, "least_direct_gap_slope_with_log_volume_eV": -3.31, "hydrostatic_bulk_modulus_GPa": 155}, "structure": {"cell": {"a": 5.838, "b": 6.327, "c": 8.532}, "sites": [["Na", "4e", 0, 0.25, 0.6368], ["Rh", "4a", 0, 0, 0], ["Ge", "4c", 0.25, 0.25, 0.25], ["O", "8h", 0, 0.0482, 0.2401], ["O", "8i", 0.222, 0.25, 0.03]], "relaxed_in": "r²SCAN", "starting_structure": "a calculated one from the Alexandria database"}, "ground_state": {"method": "r²SCAN", "program": "dft", "energy_above_hull_meV_per_atom": 0, "band_gap_eV": 1.92, "magnetic_order": "none"}, "notes_on_the_results": {"notes": ["With 2% less and more volume (steps of 0.02 in ln V), and the shape and atoms relaxed, the pressure changes by +3.23 and −2.97 GPa, which is a bulk modulus of 155 GPa. Each 1% of volume changes a by 0.39%, b by 0.24% and c by 0.37%.", "The r²SCAN gap changes by +55 meV when squeezed and by −54 meV when stretched, so dE/d ln V is −2.74 eV and dE/dP is 17.6 meV per GPa.", "The least direct gap changes by +67 meV when squeezed and by −65 meV when stretched, so its dE/d ln V is −3.31 eV and its dE/dP is 21.3 meV per GPa."]}, "run_times": {"this_property": ["r²SCAN relaxation in a fixed cell, 6 runs (14 atoms, 288 k-points): from 6 s (2 steps) to 18 s (4 steps) on 16 vCPUs, summing to 70 s.", "r²SCAN single point with band energies, 3 runs (14 atoms, 4×4×4 k-mesh, bands at 57 k-points): 6 to 7 s each on 4 vCPUs (AMD EPYC), summing to 20 s.", "Together these used 20 vCPU-minutes."]}}